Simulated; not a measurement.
{"formula": "CdZnSe2", "space_group": "R3m", "property": "pair of antisites", "of": {"defect": "Cd and Zn on each other's sites", "charge": 0}, "method": {"name": "r²SCAN+rVV10 supercell, relaxed in a fixed cell", "program": "dft", "known_error": "It wasn't checked against measurement; in our tests larger cells changed it by up to 0.52 eV, and may change it by more where the two atoms aren't neighbours or leave their sites."}, "notes": ["Two nearby atoms of unlike elements, from among Cd and Zn, were exchanged in a supercell of 64 atoms that repeats every 11.7 Å, and all atoms were relaxed in the fixed cell.", "Only the neutral defect was calculated, though in a crystal with a gap a charged one may cost less.", "The remaining notes are on the crystal's structure and ground state.", "The gap in r²SCAN+rVV10 is typically 20 to 30% too narrow, by our tests."], "caution": "Some of these results are doubtful; see the notes after them.", "values": {"energy_to_exchange_two_nearby_atoms_eV": -0.23}, "structure": {"cell": {"a": 4.135, "c": 20.51}, "sites": [["Cd", "3a", 0, 0, 0], ["Zn", "3a", 0, 0, 0.4974], ["Se", "3a", 0, 0, 0.1282], ["Se", "3a", 0, 0, 0.6161]], "relaxed_in": "r²SCAN+rVV10", "starting_structure": "a calculated one from the Materials Project"}, "ground_state": {"method": "r²SCAN+rVV10", "program": "dft", "energy_above_hull_meV_per_atom": 27, "magnetic_order": "none"}, "notes_on_the_results": {"notes": ["The cheapest pair is Cd–Zn (4.13 Å), whose exchange takes −0.23 eV. Since that is below zero, the crystal is lower with some atoms exchanged than in this order.", "The mean distance to the atoms that were nearest to each site goes from 2.61 to 2.44 Å with Zn on Cd's site (4 Se) and from 2.48 to 2.65 Å with Cd on Zn's site (4 Se).", "The crystal's gap in r²SCAN+rVV10 is 1.18 eV, and the swap leaves no level deep in it, and no free electrons or holes.", "A learned potential (PET-OMat) gave DFT its first guesses, and found no other low minimum by pushing the atoms around this pair, leaving aside any in which it goes back. Also relaxed: Cd–Zn (4.21 Å), 0.01 eV higher.", "The remaining notes are on the crystal's structure and ground state.", "Another structure of this formula, one built by analogy in space group I-42d, lies 23 meV per atom below the crystal."]}, "run_times": {"this_property": ["The learned potential PET-OMat, relaxations of a supercell with an antisite pair (64 atoms, 2 defect positions): 21 s on 16 vCPUs (Intel Xeon).", "r²SCAN+rVV10 relaxation in a fixed cell, 3 runs (64 atoms, 4 k-points, 4 steps): 34 to 78 s each on 16 vCPUs (Intel Xeon), summing to 2.6 min.", "r²SCAN+rVV10 single point, 6 runs (64 atoms): from 27 s (4 k-points, spin-polarised) to 2.5 min (3×3×3 k-mesh) on 16 vCPUs (Intel Xeon), summing to 7.6 min.", "r²SCAN+rVV10 single point, 2 runs (4 atoms): 6 s (64 k-points) and 10 s (432 k-points) on 4 vCPUs (Intel Xeon).", "Together these used 2.8 vCPU-hours.", "Its runs, timed or not, include those on the perfect crystal."]}}